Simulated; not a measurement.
{"formula": "LaRh2GaAs", "space_group": "P4/nmm", "property": "orbital make-up of the electronic states", "method": {"name": "r²SCAN, with Löwdin's projections of the states", "program": "our DFT code", "known_error": "In our tests on 61 crystals, our DFT code and VASP agreed within 0.05 eV on a centre and 1 point on a share nine times in ten, but another choice of orbitals often changes a share by 10 to 60% of itself, and typically moves a centre by 0.1 eV, or by 0.3 for an early metal's d and 0.7 for a metal's p."}, "notes": ["Our DFT code projects the states on free atoms' orbitals, made orthogonal by Löwdin's method, and our own script averages over energy, so counts and shares are approximate.", "A shell's centre is the mean energy of the middle 80% of its filled states, over all its element's atoms, and its marks are the means around their 10% and 90% points. Its count includes its share of the bonds, so a formally empty shell has one too.", "Energies are from the Fermi level, and states are counted down to −12 eV, or −17 for La 5d, Ga 4s, Ga 4p, As 4s and As 4p. A shell may have gaps between its marks, so its centre is a mean and needn't be a level. Weight in a distant band can pull a mark far out, and the centre too.", "Densities of states are of both spins, and are converged to about 5%, except beside narrow peaks and in dips. Those at the Fermi level are averaged over about 0.1 eV, so beside a steep edge they take in its tail.", "The rest of the states lies in shells that aren't named, such as most elements' outer s, or in no orbital, as between the atoms. Most metals' empty p shells aren't projected on, so their neighbours' counts and shares take in part of that weight.", "The d shell of La is wide enough to take in part of the neighbours' states, so its weight in the filled states and at the Fermi level can be too high.", "The f shell of La is empty in the free atom, so its count is mixed in from other states, and its weight in the filled states and at the Fermi level depends much on the projection."], "structure": {"origin_choice": 2, "cell": {"a": 4.201, "c": 10.493}, "sites": [["La", "2c", 0.25, 0.25, 0.2514], ["Rh", "2a", 0.75, 0.25, 0], ["Rh", "2c", 0.25, 0.25, 0.6352], ["Ga", "2b", 0.75, 0.25, 0.5], ["As", "2c", 0.25, 0.25, 0.8677]], "relaxed_in": "r²SCAN", "starting_structure": "a calculated one from the Open Quantum Materials Database"}, "values": {"filled_shells": {"La 5d": {"electrons_per_atom": 2.1, "centre_eV": -2.77, "lower_mark_eV": null, "upper_mark_eV": -0.3}, "La 4f": {"electrons_per_atom": 0.2, "centre_eV": -1.92, "lower_mark_eV": -4.8, "upper_mark_eV": -0.2}, "Rh 4d": {"electrons_per_atom": 8.3, "centre_eV": -2.74, "lower_mark_eV": -4.9, "upper_mark_eV": -1.2}, "Ga 4s": {"electrons_per_atom": 1.1, "centre_eV": -6.71, "lower_mark_eV": -8.7, "upper_mark_eV": -2.5}, "Ga 4p": {"electrons_per_atom": 2.0, "centre_eV": -3.05, "lower_mark_eV": -7.1, "upper_mark_eV": -0.3}, "As 4s": {"electrons_per_atom": 1.5, "centre_eV": -12.06, "lower_mark_eV": -12.4, "upper_mark_eV": -8.3}, "As 4p": {"electrons_per_atom": 3.4, "centre_eV": -4.45, "lower_mark_eV": -5.8, "upper_mark_eV": -1.2}}, "states_at_the_fermi_level_per_eV_per_atom": 0.81, "mean_states_per_eV_per_atom_in_ranges_from_the_fermi_level": {"−1.5 to 0 eV": 0.53, "−0.3 to 0 eV": 0.79, "0 to 0.3 eV": 0.76, "0 to 1.5 eV": 0.51}, "shares_at_the_fermi_level_percent": {"Rh 4d": 39, "La 5d": 22, "Ga 4p": 18, "As 4p": 12, "La 4f": 3, "Ga 4s": 1, "As 4s": 1, "the rest": 5}, "states_at_the_fermi_level_per_eV_per_atom_of_its_element": {"La 5d": 0.87, "La 4f": 0.11, "Rh 4d": 0.8, "Ga 4s": 0.046, "Ga 4p": 0.74, "As 4s": 0.029, "As 4p": 0.48}}, "ground_state": {"method": "r²SCAN", "program": "our DFT code", "energy_above_hull_meV_per_atom": 75, "magnetic_order": "none"}, "notes_on_the_results": {"notes": ["Part of La 5d lies far down, among the s bands, which pull its lower mark down to −7.8 eV, so that isn't given as a value.", "Within 1.5 eV of the Fermi level the density of states, per eV and atom and averaged over about 0.1 eV, is highest (0.89) at +0.30 eV. It stays above half of that from −0.58 to +0.68 eV. Within 1.5 eV of the Fermi level it is lowest (0.30) at +1.40 eV."]}, "run_times": {"this_property": ["Our DFT code, r²SCAN single point with density of states (10 atoms, 324 k-points, 1,792-point k-mesh for the density of states): 22 s on 16 vCPUs (AMD EPYC)."]}}